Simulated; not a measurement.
{"formula": "Mn(C4H4N2)2(SeCN)2", "space_group": "C2/m", "property": "magnetocrystalline anisotropy and orbital moments", "method": {"name": "r²SCAN with spin–orbit coupling, in the projected form, by second variation", "program": "dft", "known_error": "On insulators with first-row d³ or high-spin d⁵ ions in our tests, it missed the measured anisotropy by up to 0.35 meV per magnetic atom. On eight of those in the DFT code, second variation missed by up to 0.13 meV, which was half of that crystal's measured value, and gave the wrong sign for one with a tiny anisotropy. r²SCAN has no unique form for spins that can tilt. On 60 random magnets with small cells, in the DFT code but with older PAW data and coarser k-meshes, the spin–orbit part in its multicollinear form, which we trust less, differed from the projected form's by a median of 21%, and had the other sign for 6. In the projected form, second variation came within 10% of self-consistent runs for 56 of the 58 of those that had both."}, "notes": ["The anisotropy is for 0 K, and includes the dipolar energy.", "The remaining notes are on the crystal's structure and ground state.", "Without a U, the gap in r²SCAN+rVV10 of a compound with moments on an open d shell can be several times too narrow.", "r²SCAN+rVV10 can choose the wrong magnetic order, or give one to a crystal that really has none."], "caution": "Some of these results are doubtful; see the notes after them.", "values": {"anisotropy_constant_MJ_per_m3": 0.039, "anisotropy_energy_meV_per_magnetic_atom": 0.082, "easy_axis": "[1 0 0.64]", "hard_axis": "[0.01 0 1]", "direction_is_clear_of_the_known_error": false}, "structure": {"cell": {"a": 10.308, "b": 10.465, "c": 6.937, "beta": 116.27}, "sites": [["Mn", "2a", 0, 0, 0], ["C", "4i", 0.2017, 0, 0.5041], ["C", "8j", 0.1186, 0.2329, 0.839], ["C", "8j", 0.2113, 0.3257, 0.829], ["N", "4i", 0.0956, 0, 0.3402], ["N", "8j", 0.157, 0.1568, 0.01], ["H", "8j", 0.0119, 0.2187, 0.7079], ["H", "8j", 0.1785, 0.3861, 0.6883], ["Se", "4i", 0.3677, 0, 0.7403]], "relaxed_in": "r²SCAN+rVV10", "starting_structure": "a measured one from the Crystallography Open Database"}, "ground_state": {"method": "r²SCAN+rVV10", "program": "dft", "energy_above_hull_meV_per_atom": 265, "magnetic_order": "antiferromagnetic"}, "notes_on_the_results": {"notes": ["In the calculated order, spins are opposed in all of the Mn–Mn pairs at 6.94 Å and in all at 7.34 Å. The real crystal's pattern can be another.", "Spin–orbit coupling is added to the collinear state by second variation. In r²SCAN the spin moments within atomic spheres are Mn ±4.11 μB. Without spin–orbit coupling, and on a rough k-mesh, the gap is about 1.2 eV.", "The easiest direction comes out as [1 0 0.64]. Spins along b cost 0.082 meV per magnetic atom more, and along [0.01 0 1], the hardest, 0.108. The barrier between the first two is K = 0.0393 MJ/m³. In our tests on insulators semilocal functionals have missed by as much as this K, so which direction is easiest is in some doubt.", "In meV per magnetic atom, the energy along b less that along [1 0 0.64] is made of +0.085 from spin–orbit coupling in second variation and −0.003 from the dipolar fields between the atoms (without a sample's shape). Half the change in each element's spin–orbit energy is Mn +0.046, C +0.002, N −0.005, H +0.000, Se +0.042. That splits what two elements cause together equally between them, and would add up to the first part if second order were exact.", "Orbital moments projected on orthogonalised (Löwdin) atomic orbitals are all under 0.002 μB.", "The dipolar part is summed over the spin density of the run without spin–orbit coupling. It leaves out each atom's field on itself, taking an atom to be all the points that lie nearest to it.", "In its projected form, r²SCAN sees the spin density only along the direction that is being tested, so a tilt of the spins away from that direction has no exchange field.", "The finest k-mesh has 144 points, with a smearing of 0.05 eV. The directions are compared by their free energies at that smearing. The PAW data and the cutoff, of 561 eV, are the defaults of the DFT code.", "The remaining notes are on the crystal's structure and ground state.", "Its volume ends 5% smaller than in the measured structure from which it began. The calculation leaves out thermal and zero-point expansion."]}, "run_times": {"this_property": ["r²SCAN single point (54 atoms, 18 k-points, spin-polarised): 15 s on 8 vCPUs (Intel Xeon).", "NumPy and SciPy, dipolar sum over the spin density: 33 s on 8 vCPUs (Intel Xeon).", "r²SCAN single point with force-theorem magnetic anisotropy, continued from the converged state, 2 runs (54 atoms, 18 k-points, spin-polarised): 48 s and 2.9 min (144-point k-mesh for the non-self-consistent bands) on 8 vCPUs (Intel Xeon).", "Together these used 36 vCPU-minutes."]}}